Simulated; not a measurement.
{"formula": "TmTe", "space_group": "Fm-3m", "property": "the elastic constants, and the bulk, shear and Young's moduli", "method": {"name": "small strains, starting from the crystal as relaxed in PBEsol", "program": "our DFT code", "run_in": "PBEsol", "as_run": ["Our DFT code strained the relaxed crystal, in PBEsol."], "in_general": "The cell is strained slightly along each independent direction, its atoms are relaxed, and the elastic constants are read from the stresses, in the ground state's own method and magnetic order. The moduli are Hill's means for a dense polycrystal at 0 K. They say how a perfect crystal gives at first, and nothing of when it yields or breaks. Our DFT code, VASP or ABINIT gives the forces and stresses, and our own scripts fit the constants to them. Outside our DFT code they also relax the atoms, and they correct VASP's stress for its cutoff.", "caveats": ["The ground state's runs didn't search the filling of the open d or f shell, so a state of lower energy, perhaps with a gap, may have been missed.", "Its ground states have the 4f electrons of Tm in the valence, without multiplets, so a moment is a spin moment alone. The real Tm²⁺ ion also has a larger orbital moment."]}, "notes": ["Our DFT code strained the relaxed crystal, in PBEsol."], "values": {"bulk_modulus_in_GPa": 46, "shear_modulus_in_GPa": 32, "Young's_modulus_in_GPa": 78}, "structure": {"cell": {"a": 6.15}, "sites": [["Tm", "4a", 0, 0, 0], ["Te", "4b", 0.5, 0.5, 0.5]], "relaxed_in": "PBEsol", "starting_structure": "a measured one from the Crystallography Open Database"}, "notes_on_the_results": {"notes": ["Elastic constants in GPa (atoms relaxed under strains of about 2%): C₁₁ = 126, C₁₂ = 5.6, C₄₄ = 20.2.", "A polycrystal, by Hill's mean: bulk modulus 45.9 GPa, shear modulus 31.9 GPa, Young's modulus 77.7 GPa, Poisson's ratio 0.22."]}, "run_times": {"this_calculation": ["Our DFT code, PBEsol relaxation in a fixed cell for the elastic constants, 2 runs (2 atoms, 19×19×19 k-mesh, spin-polarised, 1 step): 1.7 to 2.3 min each on 16 vCPUs (Intel Xeon).", "Our DFT code, PBEsol relaxation in a fixed cell for the elastic constants (2 atoms, 19×19×19 k-mesh, spin-polarised, 1 step): 42 s on 4 vCPUs (Intel Xeon).", "Together these used 67 vCPU-minutes."]}}